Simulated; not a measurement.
{"material": "amorphous SiO₂/largely crystalline HfO₂ with an oxide layer of 75% Eu and 25% Rb", "family": "dipole layers between amorphous silica and largely crystalline hafnia", "design": {"dopant": "Rb", "codopant": "Eu", "share": 75}, "added_cations_1e14_per_cm2": {"Eu": 5.44, "Rb": 1.81}, "method": "Learned potentials made this structure. NEP89 quenched the two films, and PET-MAD relaxed them, and then, with every mass set to 25 u, melted the middle of the stack at 5000 K, held it at 3200 K for 4.5 ps, cooled it to 1400 K in 9 ps and then to 100 K, and relaxed it. r²SCAN in VASP at 420 eV (PAW, Γ point, dipole correction) then relaxed it for up to 12 steps, towards 0.12 eV/Å. Atoms tagged 0 stayed where the potentials put them, and those tagged 2 moved as one body. A threshold shift is the vacuum step of a blank, which is the same stack with a layer of HfO₂, less this stack's. The learned potential is poor for open 4f shells, so it melted Y in place of Eu, and only the DFT relaxation tells the two apart. There Eu is trivalent, with its 4f electrons held in the core, so their levels are left out of the gap. Our DFT code has no PAW file of Eu, Gd or Yb with 4f in the core, so VASP calculated these cells. The undoped ones are our DFT code's.", "check_against_measurements": "This method missed its check: for six elements, differences between mean shifts were 0.32 V off, where 0.25 was allowed and predicting no change gives 0.44. That supports a large change's direction, and not its size. The other quantities are unchecked. No measured shift was compared for Eu. No measured shift was compared for Rb.", "limits": "There is no silicon channel, gate metal or fixed charge, and the layer was put at the interface by hand. The potentials have no explicit long-range electrostatics. PET-MAD's energies favour large dipoles more than r²SCAN's do, so it probably exaggerates differences between layers. The slab's free faces can set its gap. The melt's height is fixed by an assumed volume for each oxide, which the added thickness mostly repeats.", "note": "This is one small glass. Its step scatters from glass to glass by 0.6 to 1.2 V, depending on the layer, so only the mean of many is a prediction. A state's shares are of its weight inside VASP's PAW spheres, and another division would give other shares.", "zero_of_the_shifts": "The blank only adds HfO₂ to HfO₂, which should shift nothing, yet its vacuum step lies 0.26 ± 0.05 V from that of the stack with no layer, for an unknown cause. So the zero of these shifts is unsure by about that much, and those from the blank were mostly more negative than the measured ones.", "threshold_shift_of_all_cells_V": {"mean": -0.809, "standard_error": 0.083, "cells": 127, "mean_from_the_stack_with_no_layer": -0.547}, "r2SCAN": {"vacuum_step_hafnia_less_silica_eV": 0.96, "slab_gap_eV": 3.11, "highest_filled_state_shares": {"Si": 0.0, "O": 0.91, "Hf": 0.08, "Eu": 0.01, "Rb": 0.0}, "lowest_empty_state_shares": {"Si": 0.43, "O": 0.55, "Hf": 0.0, "Eu": 0.02, "Rb": 0.01}, "threshold_shift_V": -2.201, "largest_force_left_eV_per_angstrom": 0.08, "dopants": {"Eu": {"effective_coordination_number": 5.32, "oxygen_bond_angstrom": 2.286, "share_of_its_oxygens_on_Si": 0.41, "share_of_its_oxygens_on_Hf": 0.64}, "Rb": {"effective_coordination_number": 7.43, "oxygen_bond_angstrom": 3.1, "share_of_its_oxygens_on_Si": 0.94, "share_of_its_oxygens_on_Hf": 0.06}}, "Si_O_Si_bridges": 43, "oxygens_on_one_Si": 10, "O_O_bonds": 0}, "structure_from_the_learned_potentials": {"cell_angstrom": [10.5, 10.5, 29.0], "elements": "Si Si O O O O Si Si O Si Si Si O O Si O O O O O Si Si Si O Si Si O O Si Si O Si O O O O O Si Si O O O O O O O O O O O Si O Si O O O Si O O O Si O O O O O O O O Si Si O O O O O Hf Hf Hf O O O Hf O O O O O Hf O Hf O Hf O O O O Hf O O Hf O Hf Hf Hf O O Hf Hf O Hf O O O O O Hf O O O O O Hf Hf Hf O Hf O Hf O O O O O O Hf O O O O O Hf O Hf Eu Eu O O O O O O Eu O O Rb O Eu Eu Eu Rb O", "tags": "111011101000100000101010100111110001000011100110010010100101111001100101112111111212122221212121122212221112112222121112212121122211112222221121111111111111111111", "positions_angstrom": [[1.18, 0.794, 11.974], [8.083, 1.085, 9.141], [2.124, 5.879, 9.622], [2.651, 1.291, 7.155], [2.265, 0.85, 13.188], [8.061, 9.441, 12.219], [4.251, 7.819, 11.936], [8.625, 1.405, 6.046], [7.624, 6.865, 12.613], [2.862, 2.906, 7.086], [1.826, 6.92, 8.438], [10.411, 3.842, 5.996], [3.299, 7.529, 13.218], [6.499, 3.457, 7.319], [7.624, 4.631, 7.363], [4.256, 3.054, 6.164], [7.015, 5.874, 6.539], [8.949, 10.359, 5.623], [4.748, 6.522, 11.081], [7.37, 8.236, 5.497], [8.934, 0.262, 11.965], [3.783, 0.12, 7.193], [2.559, 4.316, 9.843], [3.461, 9.398, 6.162], [7.154, 8.16, 11.816], [7.291, 8.768, 8.704], [8.755, 1.414, 7.689], [3.341, 0.564, 15.428], [8.134, 2.402, 14.207], [7.752, 3.964, 10.227], [8.219, 1.434, 12.837], [5.015, 5.008, 11.617], [2.096, 7.242, 5.292], [6.136, 8.044, 7.814], [7.091, 1.838, 5.56], [1.146, 3.624, 10.147], [9.135, 4.276, 6.909], [0.604, 6.722, 5.78], [6.324, 7.329, 6.35], [3.176, 3.6, 8.544], [0.377, 2.191, 11.999], [10.458, 10.27, 12.34], [7.408, 2.434, 9.755], [7.843, 4.937, 8.927], [9.776, 2.42, 5.414], [7.381, 8.046, 10.166], [1.58, 8.408, 9.164], [1.421, 3.504, 6.579], [3.222, 7.095, 7.615], [8.976, 3.79, 13.997], [3.409, 7.758, 6.137], [8.639, 8.682, 7.744], [2.415, 1.678, 14.73], [4.869, 7.239, 5.628], [3.432, 8.805, 10.965], [10.0, 7.893, 5.515], [8.78, 8.806, 6.096], [1.882, 0.276, 10.564], [7.026, 10.352, 8.951], [6.458, 4.383, 11.142], [0.23, 3.736, 11.509], [4.965, 5.002, 13.212], [9.165, 4.053, 11.042], [5.224, 0.85, 6.968], [3.758, 9.966, 8.654], [0.902, 4.801, 12.489], [3.714, 4.174, 11.002], [0.204, 5.249, 5.159], [0.657, 6.54, 7.397], [2.641, 9.527, 9.781], [5.748, 2.313, 6.447], [9.055, 0.605, 10.36], [6.414, 2.335, 20.212], [8.767, 7.362, 17.998], [7.962, 2.32, 23.836], [3.793, 4.571, 18.188], [7.764, 2.304, 18.58], [4.965, 3.894, 19.659], [5.12, 7.625, 19.642], [9.127, 9.284, 19.657], [0.959, 4.486, 17.846], [2.712, 5.824, 23.829], [9.996, 7.272, 19.721], [10.403, 2.323, 23.778], [1.161, 9.363, 20.196], [7.964, 5.818, 23.831], [2.705, 9.324, 23.833], [10.357, 7.575, 21.822], [9.108, 7.572, 23.408], [2.712, 8.094, 16.67], [6.521, 9.32, 22.308], [0.571, 9.354, 15.169], [9.109, 0.569, 23.41], [6.35, 7.652, 18.073], [7.634, 4.066, 22.019], [8.859, 3.834, 17.679], [1.027, 5.884, 15.468], [3.855, 0.571, 23.408], [5.108, 0.57, 21.824], [7.637, 0.567, 22.022], [7.633, 5.66, 17.65], [5.108, 7.569, 21.822], [3.856, 7.573, 23.405], [3.858, 4.072, 23.41], [10.451, 0.62, 19.666], [6.349, 9.279, 20.192], [9.204, 0.925, 18.02], [1.272, 5.825, 22.302], [10.16, 0.345, 16.267], [3.996, 2.146, 19.41], [6.522, 5.819, 22.307], [7.636, 7.571, 22.02], [5.108, 4.07, 21.825], [10.359, 0.571, 21.823], [1.053, 2.293, 20.132], [10.404, 5.824, 23.776], [2.42, 5.932, 17.472], [6.579, 0.574, 18.219], [3.997, 9.574, 19.157], [2.386, 7.575, 22.014], [2.387, 0.574, 22.017], [0.948, 1.907, 15.41], [6.521, 2.317, 22.308], [5.148, 0.611, 19.705], [1.269, 9.324, 22.303], [9.087, 2.409, 20.004], [7.72, 9.236, 18.241], [10.4, 9.324, 23.778], [1.272, 2.323, 22.305], [2.71, 2.324, 23.834], [0.911, 5.794, 20.245], [0.79, 7.413, 18.134], [5.91, 5.792, 20.103], [8.732, 9.387, 16.456], [5.146, 9.32, 23.776], [9.109, 4.068, 23.406], [5.152, 2.32, 23.782], [5.154, 5.824, 23.782], [7.957, 9.32, 23.841], [2.386, 4.073, 22.019], [3.552, 5.532, 15.848], [10.398, 4.07, 19.605], [10.358, 4.069, 21.82], [2.239, 8.944, 18.483], [10.275, 4.051, 15.946], [4.848, 3.905, 16.271], [8.81, 1.645, 15.448], [8.775, 5.824, 15.892], [8.906, 5.544, 19.626], [3.148, 3.11, 14.549], [3.291, 7.093, 19.008], [6.311, 5.44, 16.097], [10.116, 7.555, 16.214], [5.635, 8.629, 12.26], [1.021, 10.496, 17.852], [10.364, 7.303, 11.563], [6.622, 2.947, 14.472], [7.258, 5.248, 14.168], [2.633, 5.283, 13.949], [2.668, 9.088, 14.873], [5.165, 1.471, 12.491], [6.332, 3.805, 18.117]]}, "structure_after_r2SCAN": {"cell_angstrom": [10.5, 10.5, 29.0], "elements": "Si Si O O O O Si Si O Si Si Si O O Si O O O O O Si Si Si O Si Si O O Si Si O Si O O O O O Si Si O O O O O O O O O O O Si O Si O O O Si O O O Si O O O O O O O O Si Si O O O O O Hf Hf Hf O O O Hf O O O O O Hf O Hf O Hf O O O O Hf O O Hf O Hf Hf Hf O O Hf Hf O Hf O O O O O Hf O O O O O Hf Hf Hf O Hf O Hf O O O O O O Hf O O O O O Hf O Hf Eu Eu O O O O O O Eu O O Rb O Eu Eu Eu Rb O", "tags": "111011101000100000101010100111110001000011100110010010100101111001100101112111111212122221212121122212221112112222121112212121122211112222221121111111111111111111", "positions_angstrom": [[1.235, 0.689, 11.901], [8.128, 1.033, 9.134], [2.108, 5.855, 9.602], [2.651, 1.291, 7.155], [2.389, 0.598, 13.027], [8.215, 9.195, 12.151], [4.335, 7.693, 11.803], [8.625, 1.405, 6.046], [7.69, 6.641, 12.459], [2.862, 2.906, 7.086], [1.826, 6.92, 8.438], [10.411, 3.842, 5.996], [3.392, 7.307, 13.052], [6.499, 3.457, 7.319], [7.624, 4.631, 7.363], [4.256, 3.054, 6.164], [7.015, 5.874, 6.539], [8.949, 10.359, 5.623], [4.835, 6.418, 10.916], [7.37, 8.236, 5.497], [8.993, 0.057, 11.844], [3.783, 0.12, 7.193], [2.525, 4.291, 9.846], [3.461, 9.398, 6.162], [7.232, 7.976, 11.744], [7.291, 8.768, 8.704], [8.755, 1.414, 7.689], [3.641, 0.382, 15.23], [8.191, 2.056, 14.053], [7.787, 3.906, 10.19], [8.18, 1.213, 12.611], [5.06, 4.923, 11.528], [2.096, 7.242, 5.292], [6.136, 8.044, 7.814], [7.091, 1.838, 5.56], [1.123, 3.563, 10.094], [9.135, 4.276, 6.909], [0.604, 6.722, 5.78], [6.324, 7.329, 6.35], [3.176, 3.6, 8.544], [0.466, 2.097, 11.965], [10.522, 10.165, 12.254], [7.472, 2.375, 9.727], [7.843, 4.937, 8.927], [9.776, 2.42, 5.414], [7.394, 7.969, 10.095], [1.578, 8.394, 9.145], [1.421, 3.504, 6.579], [3.222, 7.095, 7.615], [9.04, 3.423, 13.812], [3.409, 7.758, 6.137], [8.639, 8.682, 7.744], [2.594, 1.389, 14.542], [4.869, 7.239, 5.628], [3.496, 8.734, 10.901], [10.0, 7.893, 5.515], [8.78, 8.806, 6.096], [1.897, 0.233, 10.464], [7.026, 10.352, 8.951], [6.446, 4.242, 11.034], [0.231, 3.637, 11.489], [5.1, 4.896, 13.114], [9.183, 3.959, 11.004], [5.224, 0.85, 6.968], [3.758, 9.966, 8.654], [0.899, 4.708, 12.448], [3.673, 4.146, 11.01], [0.204, 5.249, 5.159], [0.657, 6.54, 7.397], [2.661, 9.477, 9.76], [5.748, 2.313, 6.447], [9.139, 0.44, 10.251], [6.672, 1.753, 19.971], [8.974, 6.847, 17.876], [8.257, 1.744, 23.559], [3.972, 4.045, 18.101], [8.032, 1.782, 18.366], [5.215, 3.309, 19.433], [5.371, 7.066, 19.39], [9.419, 8.818, 19.388], [1.181, 3.903, 17.651], [3.007, 5.249, 23.553], [10.25, 6.709, 19.526], [10.699, 1.747, 23.502], [1.452, 8.848, 19.938], [8.259, 5.243, 23.554], [3.0, 8.748, 23.557], [10.652, 7.0, 21.545], [9.403, 6.996, 23.132], [2.866, 7.603, 16.423], [6.816, 8.744, 22.032], [0.737, 8.929, 14.835], [9.404, -0.007, 23.134], [6.557, 7.13, 17.796], [7.93, 3.491, 21.742], [9.042, 3.368, 17.51], [1.209, 5.411, 15.374], [4.151, -0.004, 23.132], [5.403, -0.006, 21.547], [7.932, -0.008, 21.746], [7.791, 5.168, 17.534], [5.403, 6.994, 21.545], [4.151, 6.997, 23.129], [4.153, 3.496, 23.134], [10.727, 0.076, 19.394], [6.64, 8.694, 19.912], [9.593, 0.594, 17.731], [1.567, 5.249, 22.026], [10.328, -0.112, 16.001], [4.321, 1.556, 19.02], [6.817, 5.243, 22.031], [7.931, 6.996, 21.744], [5.403, 3.495, 21.549], [10.654, -0.004, 21.546], [1.326, 1.729, 19.859], [10.7, 5.248, 23.499], [2.607, 5.365, 17.372], [6.913, 0.029, 17.99], [4.292, 9.022, 18.876], [2.681, 7.0, 21.738], [2.682, -0.001, 21.74], [1.134, 1.482, 15.242], [6.816, 1.742, 22.032], [5.445, 0.048, 19.438], [1.564, 8.749, 22.027], [9.333, 1.852, 19.805], [7.932, 8.666, 18.072], [10.695, 8.749, 23.501], [1.568, 1.748, 22.029], [3.006, 1.748, 23.558], [1.198, 5.22, 19.977], [1.047, 6.866, 17.981], [6.233, 5.237, 19.758], [8.933, 8.949, 16.302], [5.442, 8.744, 23.5], [9.404, 3.493, 23.129], [5.448, 1.744, 23.506], [5.449, 5.248, 23.505], [8.252, 8.745, 23.565], [2.682, 3.498, 21.742], [3.738, 5.022, 15.774], [10.637, 3.5, 19.395], [10.654, 3.494, 21.544], [2.503, 8.401, 18.27], [10.438, 3.564, 15.762], [5.031, 3.312, 16.108], [8.958, 1.183, 15.158], [8.926, 5.418, 15.75], [9.179, 5.005, 19.46], [3.258, 2.819, 14.256], [3.539, 6.593, 18.781], [6.458, 4.97, 16.023], [10.382, 7.119, 16.074], [5.719, 8.48, 12.182], [1.245, 9.858, 17.511], [10.574, 7.295, 11.935], [6.686, 2.567, 14.385], [7.391, 4.982, 14.069], [2.796, 5.024, 13.838], [2.908, 8.834, 14.748], [5.224, 1.311, 12.336], [6.552, 3.215, 17.902]]}, "run_times": ["melt and quench of 2 cells with the learned potential PET-MAD, 64 runs (162 atoms): 2,958 to 5,435 s each on 4 vCPUs (AMD EPYC, Intel Xeon).", "r²SCAN relaxation in VASP, 127 runs (162 atoms): 1,085 to 6,194 s each on 16 vCPUs (AMD EPYC, Intel Xeon).", "HSE06 single point in VASP, 4 runs (162 atoms): 1,265 to 1,934 s each on 16 vCPUs (AMD EPYC, Intel Xeon)."]}